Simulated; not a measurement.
{"formula": "K3Sc3SnS8", "space_group": "R-3m", "property": "effective masses", "method": {"name": "r²SCAN without spin–orbit coupling or phonons, as the bare bands' conductivity masses, averaged over each edge's carriers at 300 K", "program": "The DFT code and BoltzTraP2 26.3.1", "known_error": "In our tests against HSE06 with spin–orbit coupling, r²SCAN's mean masses were 8% off for the electrons of 12 semiconductors and 13% off for the holes of nine, which were mostly too light."}, "notes": ["A carrier's mass is the harmonic mean over directions.", "The distance to the next band is the least at one k-point, among the states within 0.1 eV of the edge.", "Spin–orbit coupling on its heavy atoms can change the masses markedly.", "Spin–orbit coupling splits a degenerate valence top, and can make the holes' density-of-states mass lighter."], "values": {"electron_mass_mₑ": 0.37, "electron_masses_by_direction_mₑ": {"in the ab plane": 0.26, "along c": 2.4}, "electron_density_of_states_mass_mₑ": 0.5, "effective_density_of_conduction_states_at_300_K_per_cm3": 8.9e+18, "conduction_bottom_at": "Γ", "distance_to_the_next_conduction_band_eV": 1.45, "hole_mass_mₑ": 0.88, "hole_masses_by_direction_mₑ": {"in the ab plane": 0.61, "along c": 8.3}, "hole_density_of_states_mass_mₑ": 2.0, "effective_density_of_valence_states_at_300_K_per_cm3": 7.1e+19, "valence_top_at": "Γ", "distance_to_the_next_valence_band_eV": 0.0}, "structure": {"cell": {"a": 7.56, "c": 22.256}, "sites": [["K", "9d", 0.5, 0, 0.5], ["Sc", "9e", 0.5, 0, 0], ["Sn", "3a", 0, 0, 0], ["S", "6c", 0, 0, 0.27], ["S", "18h", 0.1654, 0.8346, 0.0637]], "relaxed_in": "r²SCAN", "starting_structure": "a calculated one from the Alexandria database"}, "ground_state": {"method": "r²SCAN", "program": "dft", "energy_above_hull_meV_per_atom": 3, "magnetic_order": "none"}, "notes_on_the_results": {"notes": ["Two bands meet at the valence top, to within 5 meV.", "The remaining notes are on the crystal's structure and ground state.", "At its size, the gap in r²SCAN is typically 20 to 40% too narrow, by our tests, and can be under half the real one."]}, "run_times": {"this_property": ["r²SCAN single point with band energies (15 atoms, 4×4×4 k-mesh, bands at 28 k-points): 19 s on 4 vCPUs (Intel Xeon).", "r²SCAN single point with band energies, 5 runs (15 atoms, 4×4×4 k-mesh): from 9 s (bands at 59 k-points) to 23 s (bands at 110 k-points) on 16 vCPUs (Intel Xeon), summing to 88 s.", "BoltzTraP2, band interpolation and Boltzmann transport (15 atoms, 4 bands, 304 irreducible k-points): 9 s on 4 vCPUs (AMD EPYC).", "Together these used 25 vCPU-minutes."]}}